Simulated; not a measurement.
{"formula": "Na6FeS4", "space_group": "P6_3mc", "property": "band gap", "method": {"name": "HSE06, without phonons or spin–orbit coupling", "program": "dft", "known_error": "In our tests on 44 magnetic insulators of 3d metals, HSE06 missed the measured gap, mostly an edge of absorption, by 0.7 eV on average, and was usually too wide."}, "notes": ["HSE06 can open a false gap in a magnetic chalcogenide, pnictide or intermetallic compound of V, Cr, Fe, Co or Ni that is really a metal, or make a real gap far too wide: in one of our tests three times the measured one.", "Coordinates of k are in the reciprocal axes of the conventional cell.", "The remaining notes are on the crystal's structure and ground state.", "r²SCAN can choose the wrong magnetic order, or give one to a crystal that really has none."], "caution": "The crystal's structure or ground state is in some doubt; see the notes after the results.", "values": {"band_gap_eV": 2.43, "gap_type": "direct", "valence_top_at": "Γ", "conduction_bottom_at": "Γ", "least_direct_gap_eV": 2.43}, "structure": {"cell": {"a": 8.895, "c": 6.883}, "sites": [["Na", "6c", 0.1472, 0.8528, 0], ["Na", "6c", 0.4688, 0.5312, 0.3291], ["Fe", "2b", "1/3", "2/3", 0.7098], ["S", "2b", "1/3", "2/3", 0.0548], ["S", "6c", 0.188, 0.812, 0.6052]], "relaxed_in": "r²SCAN", "starting_structure": "a calculated one from the Materials Project"}, "ground_state": {"method": "r²SCAN", "program": "dft", "energy_above_hull_meV_per_atom": 25, "band_gap_eV": 0.65, "magnetic_order": "ferrimagnetic"}, "notes_on_the_results": {"notes": ["Both edges belong to the spin of the negative moments.", "The valence bands are as high at a point near k = (0.2, 0.2, 0), to within 0.01 eV.", "The remaining notes are on the crystal's structure and ground state.", "Its opposed Fe moments are equal, as in an antiferromagnet, and it counts as ferrimagnetic only because the cell that was calculated lacks the symmetry that relates their sites in the structure that is given.", "A distortion to a lower symmetry strains the crystal by up to 0.5% and shifts atoms by up to 0.07 Å, which is averaged out in the structure that is given."]}, "run_times": {"this_property": ["HSE06 single point with band energies (22 atoms, 18 k-points, bands at 8 k-points, spin-polarised): 3.0 min on 16 vCPUs (AMD EPYC)."]}}